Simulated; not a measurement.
{"formula": "RbNaZn2Br6", "space_group": "C2/c", "property": "effective masses", "method": {"name": "r²SCAN+rVV10 without spin–orbit coupling or phonons, as the bare bands' conductivity masses, averaged over each edge's carriers at 300 K", "program": "The DFT code and BoltzTraP2 26.3.1", "known_error": "We have no test on bands as narrow as its holes', whose masses depend strongly on the functional, and whose real carriers often hop as small polarons, while in our tests the electrons' masses of 12 semiconductors were 8% off HSE06's."}, "notes": ["A carrier's mass is the harmonic mean over directions.", "The distance to the next band is the least at one k-point, among the states within 0.1 eV of the edge.", "A density-of-states mass gives the effective density of states at 300 K, and can lie under the conductivity mass where a band isn't parabolic.", "The remaining notes are on the crystal's structure and ground state.", "The gap of a halide in r²SCAN+rVV10 is typically 25 to 35% too narrow, by our tests."], "values": {"electron_mass_mₑ": 0.42, "electron_masses_by_direction_mₑ": {"at 2° from a": 0.37, "at 2° from the normal to the ab plane": 0.42, "along b": 0.5}, "electron_density_of_states_mass_mₑ": 0.41, "effective_density_of_conduction_states_at_300_K_per_cm3": 6.6e+18, "conduction_bottom_at": "Γ", "distance_to_the_next_conduction_band_eV": 0.97, "hole_mass_mₑ": 9.9, "hole_masses_by_direction_mₑ": {"at 7° from a": 5.0, "at 7° from the normal to the ab plane": 16, "along b": 26}, "hole_density_of_states_mass_mₑ": 7.9, "effective_density_of_valence_states_at_300_K_per_cm3": 5.6e+20, "valence_top_at": "Γ", "distance_to_the_next_valence_band_eV": 0.0}, "structure": {"cell": {"a": 14.109, "b": 14.642, "c": 6.919, "beta": 103.45}, "sites": [["Rb", "4e", 0, 0.1265, 0.25], ["Na", "4e", 0, 0.5998, 0.25], ["Zn", "8f", 0.2058, 0.4177, 0.1944], ["Br", "8f", 0.1211, 0.2889, 0.0401], ["Br", "8f", 0.1255, 0.0759, 0.7208], ["Br", "8f", 0.1331, 0.4474, 0.4897]], "relaxed_in": "r²SCAN+rVV10", "starting_structure": "a calculated one from the Alexandria database"}, "ground_state": {"method": "r²SCAN+rVV10", "program": "dft", "energy_above_hull_meV_per_atom": 58, "magnetic_order": "none"}, "run_times": {"this_property": ["r²SCAN+rVV10 single point with band energies, 6 runs (20 atoms, 16 k-points): from 10 s (bands at 27 k-points) to 49 s (bands at 320 k-points) on 16 vCPUs (Intel Xeon), summing to 3.2 min.", "r²SCAN+rVV10 single point with band energies (20 atoms, 16 k-points, bands at 1 k-point): 16 s on 4 vCPUs (Intel Xeon).", "BoltzTraP2, band interpolation and Boltzmann transport (20 atoms, 8 bands, 323 irreducible k-points): 10 s on 4 vCPUs (AMD EPYC).", "Together these used 52 vCPU-minutes."]}}